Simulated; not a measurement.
{"formula": "Ti2Mo4Ga3C3", "space_group": "C2/c", "property": "orbital make-up of the electronic states", "method": {"name": "r²SCAN, with Löwdin's projections of the states", "program": "our DFT code", "known_error": "In our tests on 61 crystals, our DFT code and VASP agreed within 0.05 eV on a centre and 1 point on a share nine times in ten, but another choice of orbitals often changes a share by 10 to 60% of itself, and typically moves a centre by 0.1 eV, or by 0.3 for an early metal's d and 0.7 for a metal's p."}, "notes": ["Our DFT code projects the states on free atoms' orbitals, made orthogonal by Löwdin's method, and our own script averages over energy, so counts and shares are approximate.", "A shell's centre is the mean energy of the middle 80% of its filled states, over all its element's atoms, and its marks are the means around their 10% and 90% points. Its count includes its share of the bonds, so a formally empty shell has one too.", "Energies are from the Fermi level, and states are counted down to −17 eV. A shell may have gaps between its marks, so its centre is a mean and needn't be a level. Weight in a distant band can pull a mark far out, and the centre too.", "Densities of states are of both spins, and are converged to about 5%, except beside narrow peaks and in dips. Those at the Fermi level are averaged over about 0.1 eV, so beside a steep edge they take in its tail.", "The rest of the states lies in shells that aren't named, such as most elements' outer s, or in no orbital, as between the atoms. Most metals' empty p shells aren't projected on, so their neighbours' counts and shares take in part of that weight."], "structure": {"cell": {"a": 9.169, "b": 5.307, "c": 13.445, "beta": 103.19}, "sites": [["Ti", "8f", 0.0532, 0.0838, 0.9082], ["Mo", "8f", 0.1122, 0.4179, 0.0859], ["Mo", "8f", 0.2206, 0.4166, 0.4141], ["Ga", "4e", 0, 0.5689, 0.25], ["Ga", "8f", 0.1736, 0.0901, 0.2493], ["C", "4c", 0.25, 0.25, 0], ["C", "8f", 0.0814, 0.2436, 0.5]], "relaxed_in": "r²SCAN", "starting_structure": "a calculated one from the Open Quantum Materials Database"}, "values": {"filled_shells": {"Ti 3d": {"electrons_per_atom": 2.9, "centre_eV": -2.8, "lower_mark_eV": -7.2, "upper_mark_eV": -0.5}, "Mo 4d": {"electrons_per_atom": 5.1, "centre_eV": -3.51, "lower_mark_eV": -7.8, "upper_mark_eV": -0.7}, "Ga 4s": {"electrons_per_atom": 1.1, "centre_eV": -6.69, "lower_mark_eV": -9.3, "upper_mark_eV": -3.5}, "Ga 4p": {"electrons_per_atom": 2.2, "centre_eV": -3.37, "lower_mark_eV": -7.8, "upper_mark_eV": -1.3}, "C 2p": {"electrons_per_atom": 3.1, "centre_eV": -5.17, "lower_mark_eV": -6.5, "upper_mark_eV": -3.2}}, "states_at_the_fermi_level_per_eV_per_atom": 0.44, "mean_states_per_eV_per_atom_in_ranges_from_the_fermi_level": {"−1.5 to 0 eV": 0.41, "−0.3 to 0 eV": 0.36, "0 to 0.3 eV": 0.58, "0 to 1.5 eV": 0.59}, "shares_at_the_fermi_level_percent": {"Mo 4d": 62, "Ti 3d": 22, "Ga 4p": 7, "C 2p": 5, "Ga 4s": 2, "the rest": 2}, "states_at_the_fermi_level_per_eV_per_atom_of_its_element": {"Ti 3d": 0.57, "Mo 4d": 0.82, "Ga 4s": 0.041, "Ga 4p": 0.13, "C 2p": 0.08}}, "ground_state": {"method": "r²SCAN", "program": "our DFT code", "energy_above_hull_meV_per_atom": 53, "magnetic_order": "none"}, "notes_on_the_results": {"notes": ["Within 1.5 eV of the Fermi level the density of states, per eV and atom and averaged over about 0.1 eV, is highest (0.84) at the upper end of that range. Within 1.5 eV of the Fermi level it is lowest (0.31) at the lower end of that range."]}, "run_times": {"this_property": ["Our DFT code, r²SCAN single point with density of states (24 atoms, 8×8×8 k-mesh, 15×15×15 k-mesh for the density of states): 6.0 min on 16 vCPUs (AMD EPYC)."]}}